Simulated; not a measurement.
{"formula": "CuVO3", "space_group": "R-3", "property": "point defect", "of": {"defect": "V vacancy"}, "method": {"name": "r²SCAN supercell at one k-point, searched from several starting structures in PBEsol, corrected for its size, and set against HSE06's band edges", "program": "VASP 6.6.1, with our DFT code for the band edges and the permittivity, and pydefect 0.10.1 for the correction", "known_error": "This sort of defect wasn't checked systematically, but donors' levels deeper than 0.1 eV were 0.4 eV from measured ones on average, and anion vacancies' 0.6 eV; formation energies were 0.5 eV off for Schottky and Frenkel pairs, nearly all in halides, and a like calculation of neutral oxygen vacancies was 0.8 eV off."}, "notes": ["Charges from +1 to −5 were calculated, in a supercell of 80 atoms whose images lie 9.9 Å apart. There, at one mean-value k-point, away from Γ, VASP relaxed 37 defect structures with PBEsol, and then, with r²SCAN, the best at each charge that the defect held. A relaxation stops, often at its first step in the second functional, once it is predicted to gain under 4 meV more in the first or 8 meV in the second, and that gain is counted. One that runs out of steps may have up to 50 meV left. The size correction (after Kumagai and Oba) uses a static permittivity of 17 to 46 by axis.", "The remaining notes are on the crystal's structure and ground state.", "r²SCAN puts Cu's and Ag's filled d levels too high, so such a compound's gap is typically 0.8 to 1.5 eV too narrow, and can close."], "caution": "Some of these results are doubtful; see the notes after them.", "values": {"host_band_gap_eV": 1.45, "stable_charges": [-4, -5], "further_charges_may_be_stable": true, "transition_levels": [{"charges": "-4/-5", "above_valence_band_eV": null, "below_conduction_band_eV": null}], "formation_energy_with_fermi_level_at_valence_band_top_eV": {"-4": null, "-5": 6.78}, "formation_energy_with_fermi_level_in_mid_gap_eV": 3.15, "growth_for_these_energies": {"favours_the_defect": "most", "chemical_potentials_from_elements_at_0_K_eV": {"V": -4.79}, "in_equilibrium_with": ["elemental Cu", "solid Cu₂V₂O₇ from the Materials Project"]}, "opposite_growth": {"chemical_potentials_from_elements_at_0_K_eV": {"V": -4.62}, "in_equilibrium_with": ["elemental Cu", "solid V₆O₁₃ from the Materials Project"], "adds_to_formation_energy_eV": 0.18}}, "structure": {"cell": {"a": 4.929, "c": 14.059}, "sites": [["Cu", "6c", 0, 0, 0.1415], ["V", "6c", 0, 0, 0.3552], ["O", "18f", 0.0078, 0.37, 0.9237]], "relaxed_in": "r²SCAN", "starting_structure": "a calculated one from the Materials Project"}, "ground_state": {"method": "r²SCAN", "program": "our DFT code", "energy_above_hull_meV_per_atom": 0, "magnetic_order": "none"}, "notes_on_the_results": {"notes": ["Aligned by the mean electrostatic potential, HSE06's valence-band top lies 0.66 eV below r²SCAN's, and its conduction-band bottom 0.09 eV above r²SCAN's, whose gap is 0.71 eV with the supercell's settings. Unless it is said below, a deep level stays put while those edges move, so its depth changes by that edge's shift.", "The level (−4/−5) isn't settled: at a charge of −4, no state was found that holds its hole, but with a calculated band mass of 3.3 free-electron masses that would be bound too tightly for a hydrogen-like model. It isn't known whether the defect can turn positive.", "At a charge of −5, its 6 nearest O (at first 1.77 to 2.07 Å away) move about 0.15 Å outwards.", "At a charge of +1 it or the atoms near it can rearrange, but the best such structure that was found misses being stable by 0.27 eV where it comes nearest: one O atom nearby moves 1.6 Å, into the empty site, and then has 1 O at 1.36 Å.", "At a charge of −3 or above, the vacancy's holes can bond the anions around it in many ways. So further starting structures brought those anions together, or moved one towards the empty site. The most promising new structures, if any, were also relaxed in r²SCAN, and count where it finds them clearly lower. A still lower one isn't ruled out. At a charge of −5 the correction for the cell's size is 2.0 eV. It takes the charge as a point, and hasn't been tested here at so high a charge, so what rests on that state is less sure than usual.", "These further numbers aren't settled. By r²SCAN's own states, at +1, −1, −2, −3 and −5, (−1/−5) lies 0.17 eV above the valence-band top, the metastable (−2/−3) lies 0.29 eV above the valence-band top and the metastable (−1/−2) lies 0.61 eV below the conduction-band bottom. A carrier in a wide orbital is counted from its band edge there, and moves with it from r²SCAN to HSE06. The energy of so spread a hole depends on the cell. At its one k-point, the perfect crystal's highest filled level lies 0.03 eV below the valence-band top. With a calculated band mass of 3.3 free-electron masses, a hydrogen-like model would bind the hole at a charge of −4 by roughly 1 eV, though it doesn't hold for so tight an orbit.", "With the Fermi level at the valence-band top, Cu on V's site and a distant vacancy of Cu together cost 1.8 eV less, so there this vacancy may turn into such a pair. Whether a charge more positive than −4 is stable isn't known, since that turns on an energy that this method can't give.", "These numbers aren't settled, and are only for information. With the Fermi level at the valence-band top, the formation energy came out at 6.15 eV at a charge of +1, 5.88 eV or less at 0, 5.92 eV or less at −1, 6.06 eV or less at −2, 6.28 eV or less at −3 and 6.53 eV or less at −4. A bound isn't a run's energy, but that of the next charge with a weakly bound carrier added.", "O₂ is taken as no richer than at 1000 K and 1 bar, and all else is at 0 K. With the Fermi level less than 0.10 eV below the conduction-band bottom its energy is below zero, so it would form until it had pushed the Fermi level back.", "The size correction reaches 2.0 eV, so the energy at a charge of −5 is less sure. Only the nearest neighbours are listed, so longer bonds may be left out."]}, "run_times": {"this_property": ["Our DFT code, r²SCAN single point (10 atoms, 98 k-points): 5 s on 4 vCPUs (AMD EPYC).", "Our DFT code, HSE06 single point with band energies (10 atoms, 196 k-points, bands at 6 k-points): 85 s on 16 vCPUs (AMD EPYC).", "Our DFT code, r²SCAN single point with band energies (10 atoms, 200 k-points, bands at 4 k-points): 5 s on 4 vCPUs (AMD EPYC).", "Our DFT code, r²SCAN DFPT Γ-point phonons, permittivity and Born charges with their ground state (10 atoms, 432 k-points, further k-points of its own for the field's response): 3.4 min on 4 vCPUs (Intel Xeon Platinum 8259CL).", "pydefect, finite-size charge corrections, 40 runs: 2 to 4 s each on 4 vCPUs, summing to 94 s.", "Its runs, timed or not, include those on the perfect crystal, and any on an element, but not those behind its hull of competing phases."]}}